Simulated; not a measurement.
{"formula": "Rb2Tl2Te2Se", "space_group": "C2/m", "property": "plasma frequency and Fermi velocity", "method": {"name": "r²SCAN+rVV10", "program": "The DFT code and BoltzTraP2 26.3.1", "known_error": "In our tests on 28 metals, its plasma frequencies missed the measured ones by 13% in the median and were mostly too high, most of all in the magnets Fe and FeSn, at 1.7 and 2.6 times the measured."}, "caution": "Some of these results are doubtful; see the notes after them.", "structure": {"cell": {"a": 15.952, "b": 4.659, "c": 8.974, "beta": 123.06}, "sites": [["Rb", "4i", 0.4573, 0, 0.2279], ["Tl", "4i", 0.1931, 0, 0.2898], ["Te", "4i", 0.1623, 0, 0.6126], ["Se", "2a", 0, 0, 0]], "relaxed_in": "r²SCAN+rVV10", "starting_structure": "a calculated one from the Alexandria database"}, "values": {"plasma_frequency_eV": null, "rms_fermi_velocity_1e5_m_per_s": null, "resistivity_times_mean_free_path_1e-16_ohm_m2": null}, "ground_state": {"method": "r²SCAN+rVV10", "program": "dft", "energy_above_hull_meV_per_atom": 50, "magnetic_order": "none"}, "notes_on_the_results": {"notes": ["The sums over the Fermi surface are at 300 K, without spin–orbit coupling. The plasma frequency is Drude's, unscreened. All electrons are taken to have one mean free path λ, which isn't calculated. Correlations that make electrons heavier are left out. The figures below failed a check, so they are only a guide, and aren't given as values.", "The plasma frequency is 1.02 eV at 13° from the normal to the bc plane, 0.38 along b and 0.18 at 13° from c, with a root mean square of 0.63. The root-mean-square velocity is 3.73 × 10⁵ m/s. On their own k-mesh, these sums have 0.044 states per eV and atom at the Fermi level.", "The resistivity times λ is 228 × 10⁻¹⁶ Ω m² at 12° from the normal to the bc plane, 1100 along b and 3800 at 12° from c, with a harmonic mean of 539. A product of over 999 isn't given as a value, since it is only rough, and the k-mesh's noise can make it far too low.", "These figures aren't quite converged: between the two densest k-meshes that were used, the lowest, the middle and the highest plasma frequency differ by 0.01, 0.00 and 0.05 eV, and their root mean square by 4%.", "A plasma frequency under 0.2 eV may be mostly the k-mesh's noise.", "These figures fail our check of the slopes at some points, where the interpolated ones are about 7% too shallow.", "The remaining notes are on the crystal's structure and ground state.", "The ground state's bands, in r²SCAN+rVV10, touch or overlap only slightly, and that functional can close a real gap."]}, "run_times": {"this_property": ["r²SCAN+rVV10 single point with band energies, 15 runs (7 atoms, 96 k-points): from 5 s (bands at 85 k-points) to 56 s (bands at 3,250 k-points) on 16 vCPUs, summing to 7.2 min.", "BoltzTraP2, band interpolation and Boltzmann transport, 4 runs (7 atoms, 2 bands): from 2 s (85 irreducible k-points) to 8 s (1,566 irreducible k-points) on 4 vCPUs (Intel Xeon), summing to 14 s.", "BoltzTraP2, band interpolation and Boltzmann transport, 2 runs (7 atoms, 2 bands): 35 s (4,591 irreducible k-points) and 7.0 min (13,002 irreducible k-points) on 32 vCPUs.", "Together these used 6.0 vCPU-hours."]}}